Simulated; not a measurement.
{"material": "amorphous Ti₀.₈Ga₀.₂O₁.₉ on 4H-SiC", "family": "amorphous insulators on GaN and silicon carbide", "design": {"channel": "4H-SiC", "host": "Ti", "guest": "Ga", "share": 0.2, "nitrogen": 0}, "what": "one periodic stack of amorphous Ti₀.₈Ga₀.₂O₁.₉ and 4H-SiC(0001), with two interfaces", "formula": "Ga6Ti24C120H24O69Si120", "method": "Quenched from the melt with the learned potential PET-MAD, and partly relaxed in r²SCAN with the channel's inner planes held. The barriers use this stack's line-up, HSE06 edges for the channel, and dielectric-dependent PBE0 edges for the vibrating glass. The channel is two mirrored halves, whose backs are capped with hydrogen and face each other across a gap.", "check_against_measurements": {"summary": "Barriers for holes were compared with 18 photoemission values from three groups, mostly of simple oxides on GaN. A change of insulator within one group's values was 0.63 eV off, against 1.03 eV for predicting no change, but among the metal oxides alone it was hardly better than predicting no change. Barriers for electrons failed the same check (1.6 eV off, no better than no change), and oxynitrides, the interface's own dipole and the other properties are unchecked.", "properties": {"barrier for holes": {"bar": "missed, with an error in a change of 0.63 eV, where 0.5 was allowed and predicting no change gives 1.03", "least_change_taken_as_resolved": "0.65 eV"}}, "failed": {"barrier for electrons": "an error in a change of 1.63 eV, against a bar of 0.50 and 1.60 for predicting no change"}}, "known_limit": "Against 12 measured cases on GaN and SiC, ten of this method's conduction edges were within about 0.8 eV, as often high as low. MgO's was about 3 eV too low, and that of an oxide of Al and Ti 1.5 eV too high. So a change in the barrier for electrons between insulators was no better than predicting none.", "caveats": ["By our own rule, a cell is partly crystallised if its cations' strongest Bragg peak is over half a perfect crystal's. Glassy ones have 0.15 to 0.4 of it, and some lie between.", "The hybrid's gaps of these glasses can miss those of real films by about 2 eV either way. Silica's is 9.9 eV against a measured 8.9 (Afanas'ev and Stesmans, 2000), and MgO's barriers on GaN are 2.3 eV for holes and 0.1 for electrons, against a measured 1.2 and 2.8 (Supardan and colleagues, 2019)."], "quench_ps": 13.8, "partly_crystallised": false, "strongest_bragg_peak_of_the_cations": 0.392, "barriers_ev": {"electrons": -0.204, "holes": 1.9}, "r2scan_gap_at_one_k_point_ev": 1.797, "largest_force_left_ev_angstrom": 0.109, "structure_from_learned_potential": {"lattice_angstrom": [[9.228, 5.328, 0.0], [-9.228, 5.328, 0.0], [0.0, 0.0, 42.713]], "sites_fractional": [["Si", 0.9964, 0.503, 0.6426], ["Si", 0.1615, 0.833, 0.6419], ["Si", 0.9954, 0.9985, 0.6405], ["Si", 0.1629, 0.3331, 0.6414], ["Si", 0.3274, 0.6663, 0.6415], ["Si", 0.3312, 0.1671, 0.6424], ["Si", 0.4982, 0.5026, 0.6421], ["Si", 0.6675, 0.8364, 0.6416], ["Si", 0.4979, 0.0001, 0.6428], ["Si", 0.6663, 0.3354, 0.6411], ["Si", 0.8317, 0.668, 0.6417], ["Si", 0.8315, 0.1659, 0.6416], ["C", 0.1626, 0.6675, 0.6268], ["C", 0.3309, 0.9992, 0.6279], ["C", 0.1639, 0.1666, 0.6273], ["C", 0.3304, 0.5004, 0.6273], ["C", 0.4976, 0.8329, 0.628], ["C", 0.4982, 0.3347, 0.6275], ["C", 0.6654, 0.6682, 0.6273], ["C", 0.8319, 0.0015, 0.6258], ["C", 0.6643, 0.1661, 0.6275], ["C", 0.832, 0.5021, 0.6266], ["C", 0.9977, 0.8337, 0.6263], ["C", 0.997, 0.3355, 0.6277], ["Si", 0.1656, 0.6667, 0.5828], ["Si", 0.3329, 0.9996, 0.5832], ["Si", 0.1662, 0.1666, 0.5829], ["Si", 0.3328, 0.5001, 0.5829], ["Si", 0.4995, 0.8333, 0.5831], ["Si", 0.4997, 0.3337, 0.5831], ["Si", 0.6666, 0.6669, 0.5829], ["Si", 0.8332, 0.0002, 0.5823], ["Si", 0.6661, 0.1663, 0.583], ["Si", 0.8334, 0.5006, 0.5827], ["Si", 0.9996, 0.8332, 0.5825], ["Si", 0.9993, 0.3339, 0.583], ["C", 0.1667, 0.5, 0.568], ["C", 0.3333, 0.8333, 0.568], ["C", 0.1667, 1.0, 0.568], ["C", 0.3333, 0.3333, 0.568], ["C", 0.5, 0.6667, 0.568], ["C", 0.5, 0.1667, 0.568], ["C", 0.6667, 0.5, 0.568], ["C", 0.8333, 0.8333, 0.568], ["C", 0.6667, 1.0, 0.568], ["C", 0.8333, 0.3333, 0.568], ["C", 0.0, 0.6667, 0.568], ["C", 0.0, 0.1667, 0.568], ["Si", 0.1667, 0.5, 0.5237], ["Si", 0.3333, 0.8333, 0.5237], ["Si", 0.1667, 1.0, 0.5237], ["Si", 0.3333, 0.3333, 0.5237], ["Si", 0.5, 0.6667, 0.5237], ["Si", 0.5, 0.1667, 0.5237], ["Si", 0.6667, 0.5, 0.5237], ["Si", 0.8333, 0.8333, 0.5237], ["Si", 0.6667, 1.0, 0.5237], ["Si", 0.8333, 0.3333, 0.5237], ["Si", 0.0, 0.6667, 0.5237], ["Si", 0.0, 0.1667, 0.5237], ["C", 0.1667, 0.6667, 0.5089], ["C", 0.3333, 0.0, 0.5089], ["C", 0.1667, 0.1667, 0.5089], ["C", 0.3333, 0.5, 0.5089], ["C", 0.5, 0.8333, 0.5089], ["C", 0.5, 0.3333, 0.5089], ["C", 0.6667, 0.6667, 0.5089], ["C", 0.8333, 0.0, 0.5089], ["C", 0.6667, 0.1667, 0.5089], ["C", 0.8333, 0.5, 0.5089], ["C", 0.0, 0.8333, 0.5089], ["C", 0.0, 0.3333, 0.5089], ["Si", 0.1667, 0.6667, 0.4647], ["Si", 0.3333, 0.0, 0.4647], ["Si", 0.1667, 0.1667, 0.4647], ["Si", 0.3333, 0.5, 0.4647], ["Si", 0.5, 0.8333, 0.4647], ["Si", 0.5, 0.3333, 0.4647], ["Si", 0.6667, 0.6667, 0.4647], ["Si", 0.8333, 0.0, 0.4647], ["Si", 0.6667, 0.1667, 0.4647], ["Si", 0.8333, 0.5, 0.4647], ["Si", 0.0, 0.8333, 0.4647], ["Si", 0.0, 0.3333, 0.4647], ["C", 1.0, 0.5, 0.4501], ["C", 0.1667, 0.8333, 0.4501], ["C", 0.0, 0.0, 0.4501], ["C", 0.1667, 0.3333, 0.4501], ["C", 0.3333, 0.6667, 0.4501], ["C", 0.3333, 0.1667, 0.4501], ["C", 0.5, 0.5, 0.4501], ["C", 0.6667, 0.8333, 0.4501], ["C", 0.5, 1.0, 0.4501], ["C", 0.6667, 0.3333, 0.4501], ["C", 0.8333, 0.6667, 0.4501], ["C", 0.8333, 0.1667, 0.4501], ["Si", 1.0, 0.5, 0.4058], ["Si", 0.1667, 0.8333, 0.4058], ["Si", 0.0, 0.0, 0.4058], ["Si", 0.1667, 0.3333, 0.4058], ["Si", 0.3333, 0.6667, 0.4058], ["Si", 0.3333, 0.1667, 0.4058], ["Si", 0.5, 0.5, 0.4058], ["Si", 0.6667, 0.8333, 0.4058], ["Si", 0.5, 1.0, 0.4058], ["Si", 0.6667, 0.3333, 0.4058], ["Si", 0.8333, 0.6667, 0.4058], ["Si", 0.8333, 0.1667, 0.4058], ["C", 0.1667, 0.6667, 0.391], ["C", 0.3333, 0.0, 0.391], ["C", 0.1667, 0.1667, 0.391], ["C", 0.3333, 0.5, 0.391], ["C", 0.5, 0.8333, 0.391], ["C", 0.5, 0.3333, 0.391], ["C", 0.6667, 0.6667, 0.391], ["C", 0.8333, 0.0, 0.391], ["C", 0.6667, 0.1667, 0.391], ["C", 0.8333, 0.5, 0.391], ["C", 0.0, 0.8333, 0.391], ["C", 0.0, 0.3333, 0.391], ["H", 0.1667, 0.6667, 0.366], ["H", 0.3333, 0.0, 0.366], ["H", 0.1667, 0.1667, 0.366], ["H", 0.3333, 0.5, 0.366], ["H", 0.5, 0.8333, 0.366], ["H", 0.5, 0.3333, 0.366], ["H", 0.6667, 0.6667, 0.366], ["H", 0.8333, 0.0, 0.366], ["H", 0.6667, 0.1667, 0.366], ["H", 0.8333, 0.5, 0.366], ["H", 0.0, 0.8333, 0.366], ["H", 0.0, 0.3333, 0.366], ["Si", 0.9997, 0.4995, 0.9997], ["Si", 0.1641, 0.8364, 0.9985], ["Si", 0.9953, 0.9979, 0.9989], ["Si", 0.169, 0.3386, 0.9997], ["Si", 0.3338, 0.6698, 0.0014], ["Si", 0.3365, 0.1708, 0.9988], ["Si", 0.503, 0.5015, 1.0], ["Si", 0.6644, 0.8318, 0.0019], ["Si", 0.5032, 0.0014, 0.0008], ["Si", 0.6661, 0.3346, 0.9997], ["Si", 0.8324, 0.6683, 0.0005], ["Si", 0.8385, 0.1676, 0.9996], ["C", 0.1652, 0.6686, 0.0141], ["C", 0.3341, 0.0022, 0.0135], ["C", 0.1657, 0.1672, 0.0126], ["C", 0.3361, 0.5025, 0.0145], ["C", 0.4999, 0.8344, 0.0163], ["C", 0.5007, 0.3348, 0.0152], ["C", 0.6664, 0.6665, 0.0157], ["C", 0.8324, 0.9997, 0.015], ["C", 0.6708, 0.1697, 0.0139], ["C", 0.8336, 0.5008, 0.014], ["C", 0.9991, 0.8351, 0.0149], ["C", 0.0016, 0.3349, 0.0151], ["Si", 0.1661, 0.6671, 0.0586], ["Si", 0.3332, 0.0004, 0.0583], ["Si", 0.1664, 0.1665, 0.058], ["Si", 0.3339, 0.5003, 0.0589], ["Si", 0.4999, 0.8335, 0.0596], ["Si", 0.5001, 0.3335, 0.0589], ["Si", 0.6665, 0.6664, 0.0594], ["Si", 0.8334, 0.0, 0.059], ["Si", 0.6677, 0.1674, 0.0586], ["Si", 0.8334, 0.5001, 0.0586], ["Si", 0.9999, 0.8339, 0.0588], ["Si", 0.0002, 0.3335, 0.0589], ["C", 0.1667, 0.5, 0.0736], ["C", 0.3333, 0.8333, 0.0736], ["C", 0.1667, 1.0, 0.0736], ["C", 0.3333, 0.3333, 0.0736], ["C", 0.5, 0.6667, 0.0736], ["C", 0.5, 0.1667, 0.0736], ["C", 0.6667, 0.5, 0.0736], ["C", 0.8333, 0.8333, 0.0736], ["C", 0.6667, 1.0, 0.0736], ["C", 0.8333, 0.3333, 0.0736], ["C", 0.0, 0.6667, 0.0736], ["C", 0.0, 0.1667, 0.0736], ["Si", 0.1667, 0.5, 0.1179], ["Si", 0.3333, 0.8333, 0.1179], ["Si", 0.1667, 1.0, 0.1179], ["Si", 0.3333, 0.3333, 0.1179], ["Si", 0.5, 0.6667, 0.1179], ["Si", 0.5, 0.1667, 0.1179], ["Si", 0.6667, 0.5, 0.1179], ["Si", 0.8333, 0.8333, 0.1179], ["Si", 0.6667, 1.0, 0.1179], ["Si", 0.8333, 0.3333, 0.1179], ["Si", 0.0, 0.6667, 0.1179], ["Si", 0.0, 0.1667, 0.1179], ["C", 0.1667, 0.6667, 0.1327], ["C", 0.3333, 0.0, 0.1327], ["C", 0.1667, 0.1667, 0.1327], ["C", 0.3333, 0.5, 0.1327], ["C", 0.5, 0.8333, 0.1327], ["C", 0.5, 0.3333, 0.1327], ["C", 0.6667, 0.6667, 0.1327], ["C", 0.8333, 0.0, 0.1327], ["C", 0.6667, 0.1667, 0.1327], ["C", 0.8333, 0.5, 0.1327], ["C", 0.0, 0.8333, 0.1327], ["C", 0.0, 0.3333, 0.1327], ["Si", 0.1667, 0.6667, 0.1769], ["Si", 0.3333, 0.0, 0.1769], ["Si", 0.1667, 0.1667, 0.1769], ["Si", 0.3333, 0.5, 0.1769], ["Si", 0.5, 0.8333, 0.1769], ["Si", 0.5, 0.3333, 0.1769], ["Si", 0.6667, 0.6667, 0.1769], ["Si", 0.8333, 0.0, 0.1769], ["Si", 0.6667, 0.1667, 0.1769], ["Si", 0.8333, 0.5, 0.1769], ["Si", 0.0, 0.8333, 0.1769], ["Si", 0.0, 0.3333, 0.1769], ["C", 1.0, 0.5, 0.1915], ["C", 0.1667, 0.8333, 0.1915], ["C", 0.0, 0.0, 0.1915], ["C", 0.1667, 0.3333, 0.1915], ["C", 0.3333, 0.6667, 0.1915], ["C", 0.3333, 0.1667, 0.1915], ["C", 0.5, 0.5, 0.1915], ["C", 0.6667, 0.8333, 0.1915], ["C", 0.5, 1.0, 0.1915], ["C", 0.6667, 0.3333, 0.1915], ["C", 0.8333, 0.6667, 0.1915], ["C", 0.8333, 0.1667, 0.1915], ["Si", 1.0, 0.5, 0.2358], ["Si", 0.1667, 0.8333, 0.2358], ["Si", 0.0, 0.0, 0.2358], ["Si", 0.1667, 0.3333, 0.2358], ["Si", 0.3333, 0.6667, 0.2358], ["Si", 0.3333, 0.1667, 0.2358], ["Si", 0.5, 0.5, 0.2358], ["Si", 0.6667, 0.8333, 0.2358], ["Si", 0.5, 1.0, 0.2358], ["Si", 0.6667, 0.3333, 0.2358], ["Si", 0.8333, 0.6667, 0.2358], ["Si", 0.8333, 0.1667, 0.2358], ["C", 0.1667, 0.6667, 0.2506], ["C", 0.3333, 0.0, 0.2506], ["C", 0.1667, 0.1667, 0.2506], ["C", 0.3333, 0.5, 0.2506], ["C", 0.5, 0.8333, 0.2506], ["C", 0.5, 0.3333, 0.2506], ["C", 0.6667, 0.6667, 0.2506], ["C", 0.8333, 0.0, 0.2506], ["C", 0.6667, 0.1667, 0.2506], ["C", 0.8333, 0.5, 0.2506], ["C", 0.0, 0.8333, 0.2506], ["C", 0.0, 0.3333, 0.2506], ["H", 0.1667, 0.6667, 0.2756], ["H", 0.3333, 0.0, 0.2756], ["H", 0.1667, 0.1667, 0.2756], ["H", 0.3333, 0.5, 0.2756], ["H", 0.5, 0.8333, 0.2756], ["H", 0.5, 0.3333, 0.2756], ["H", 0.6667, 0.6667, 0.2756], ["H", 0.8333, 0.0, 0.2756], ["H", 0.6667, 0.1667, 0.2756], ["H", 0.8333, 0.5, 0.2756], ["H", 0.0, 0.8333, 0.2756], ["H", 0.0, 0.3333, 0.2756], ["Ti", 0.0112, 0.0158, 0.766], ["O", 0.6849, 0.8573, 0.6795], ["Ti", 0.4809, 0.8309, 0.9403], ["O", 0.8086, 0.2339, 0.8421], ["O", 0.1326, 0.9925, 0.7316], ["Ti", 0.0865, 0.4228, 0.9337], ["O", 0.6462, 0.4726, 0.7312], ["O", 0.5192, 0.5034, 0.9612], ["O", 0.2948, 0.2303, 0.849], ["Ti", 0.991, 0.8379, 0.7053], ["O", 0.6847, 0.3464, 0.6788], ["O", 0.4988, 0.3573, 0.7892], ["O", 0.16, 0.1614, 0.7845], ["O", 0.3026, 0.6637, 0.6796], ["O", 0.7927, 0.3534, 0.7385], ["O", 0.0315, 0.7319, 0.903], ["Ti", 0.8095, 0.4699, 0.7084], ["Ti", 0.4912, 0.9841, 0.7234], ["Ti", 0.5776, 0.9085, 0.8763], ["O", 0.4688, 0.1421, 0.7374], ["O", 0.3915, 0.8658, 0.9068], ["O", 0.3332, 0.0407, 0.8089], ["O", 0.8482, 0.8658, 0.7328], ["Ti", 0.9551, 0.6696, 0.7738], ["Ti", 0.8473, 0.0949, 0.8265], ["O", 0.9893, 0.1527, 0.7325], ["O", 0.0104, 0.2592, 0.9068], ["O", 0.5462, 0.7363, 0.9114], ["Ti", 0.6877, 0.2707, 0.8665], ["O", 0.8417, 0.6736, 0.6804], ["O", 0.7216, 0.0095, 0.9096], ["Ti", 0.4534, 0.3623, 0.8726], ["Ga", 0.688, 0.8231, 0.7627], ["O", 0.834, 0.1515, 0.6799], ["Ga", 0.2438, 0.6962, 0.8122], ["O", 0.1411, 0.8232, 0.6808], ["Ga", 0.992, 0.8258, 0.9383], ["O", 0.0456, 0.0466, 0.9028], ["O", 0.6375, 0.6907, 0.7986], ["Ga", 0.6287, 0.3121, 0.7648], ["O", 0.4404, 0.74, 0.8595], ["Ti", 0.2039, 0.7341, 0.8903], ["O", 0.7784, 0.5149, 0.7877], ["Ti", 0.6528, 0.6751, 0.9321], ["Ti", 0.8086, 0.0037, 0.706], ["O", 0.0969, 0.6483, 0.7862], ["O", 0.1489, 0.842, 0.9609], ["O", 0.9992, 0.4868, 0.9613], ["Ti", 0.473, 0.6643, 0.8246], ["O", 0.7134, 0.9347, 0.8467], ["O", 0.4976, 0.5162, 0.68], ["Ti", 0.5034, 0.5089, 0.7225], ["O", 0.5038, 0.5225, 0.8449], ["O", 0.6497, 0.8191, 0.9636], ["Ga", 0.3113, 0.15, 0.721], ["Ti", 0.8961, 0.076, 0.9274], ["O", 0.8271, 0.6777, 0.9624], ["O", 0.6212, 0.1594, 0.7894], ["O", 0.188, 0.7352, 0.8499], ["O", 0.3411, 0.6826, 0.963], ["O", 0.9801, 0.6694, 0.7296], ["O", 0.3214, 0.8237, 0.7304], ["Ti", 0.5101, 0.3284, 0.9368], ["O", 0.6564, 0.9675, 0.7352], ["O", 0.6063, 0.3503, 0.8432], ["O", 0.5442, 0.0521, 0.8582], ["O", 0.1549, 0.3299, 0.6797], ["O", 0.016, 0.1558, 0.845], ["O", 0.1792, 0.5633, 0.9055], ["O", 0.5146, 0.9913, 0.9631], ["O", 0.5375, 0.6699, 0.7409], ["O", 0.7999, 0.6321, 0.8474], ["O", 0.3308, 0.1667, 0.6796], ["O", 0.9841, 0.8447, 0.7844], ["O", 0.1758, 0.3629, 0.9616], ["Ti", 0.6551, 0.5308, 0.8161], ["O", 0.4993, 0.0007, 0.6814], ["Ti", 0.1789, 0.6594, 0.7092], ["O", 0.978, 0.9785, 0.6792], ["O", 0.6244, 0.5153, 0.9062], ["O", 0.3162, 0.3298, 0.7309], ["Ga", 0.3257, 0.2088, 0.8064], ["Ti", 0.4873, 0.0255, 0.8138], ["O", 0.8245, 0.7772, 0.9108], ["O", 0.3574, 0.1949, 0.9607], ["O", 0.6522, 0.3341, 0.9612], ["Ti", 0.8279, 0.6107, 0.8872], ["O", 0.8637, 0.1652, 0.9616], ["O", 0.8355, 0.9971, 0.7864], ["O", 0.4398, 0.8373, 0.8024], ["O", 0.9935, 0.5154, 0.6815], ["O", 0.1542, 0.502, 0.731], ["Ti", 0.1405, 0.3279, 0.7212], ["O", 0.3197, 0.34, 0.9014], ["Ti", 0.1347, 0.2025, 0.8801], ["O", 0.5178, 0.2486, 0.8986], ["O", 0.2959, 0.5534, 0.8115], ["O", 0.818, 0.4324, 0.8887], ["O", 0.9754, 0.9829, 0.9601]]}, "structure_after_r2scan": {"lattice_angstrom": [[9.228, 5.328, 0.0], [-9.228, 5.328, 0.0], [0.0, 0.0, 42.713]], "sites_fractional": [["Si", 0.997, 0.5011, 0.6423], ["Si", 0.1631, 0.8321, 0.6414], ["Si", 0.9969, 0.9969, 0.6404], ["Si", 0.1642, 0.3314, 0.6415], ["Si", 0.3276, 0.6646, 0.6413], ["Si", 0.3327, 0.1663, 0.6422], ["Si", 0.4988, 0.5023, 0.6421], ["Si", 0.6683, 0.8352, 0.6417], ["Si", 0.4978, 0.9987, 0.6419], ["Si", 0.6668, 0.3347, 0.6411], ["Si", 0.8329, 0.6667, 0.6414], ["Si", 0.8332, 0.1644, 0.6419], ["C", 0.1632, 0.6663, 0.6267], ["C", 0.3316, 0.9988, 0.6274], ["C", 0.165, 0.1653, 0.6273], ["C", 0.3309, 0.4991, 0.6273], ["C", 0.4982, 0.8315, 0.6279], ["C", 0.4989, 0.3344, 0.6276], ["C", 0.6663, 0.6674, 0.6274], ["C", 0.833, 0.0001, 0.626], ["C", 0.6657, 0.1657, 0.6277], ["C", 0.8325, 0.5007, 0.6265], ["C", 0.9987, 0.8325, 0.6261], ["C", 0.9982, 0.3341, 0.6278], ["Si", 0.1657, 0.6665, 0.5827], ["Si", 0.3329, 0.9995, 0.583], ["Si", 0.1663, 0.1663, 0.5829], ["Si", 0.3328, 0.4997, 0.5829], ["Si", 0.4996, 0.8329, 0.5831], ["Si", 0.4998, 0.3337, 0.5831], ["Si", 0.6667, 0.6668, 0.583], ["Si", 0.8333, 0.0, 0.5824], ["Si", 0.6665, 0.1663, 0.583], ["Si", 0.8335, 0.5004, 0.5826], ["Si", 0.9997, 0.833, 0.5824], ["Si", 0.9995, 0.3336, 0.5831], ["C", 0.1667, 0.5, 0.568], ["C", 0.3333, 0.8333, 0.568], ["C", 0.1667, 1.0, 0.568], ["C", 0.3333, 0.3333, 0.568], ["C", 0.5, 0.6667, 0.568], ["C", 0.5, 0.1667, 0.568], ["C", 0.6667, 0.5, 0.568], ["C", 0.8333, 0.8333, 0.568], ["C", 0.6667, 1.0, 0.568], ["C", 0.8333, 0.3333, 0.568], ["C", 0.0, 0.6667, 0.568], ["C", 0.0, 0.1667, 0.568], ["Si", 0.1667, 0.5, 0.5237], ["Si", 0.3333, 0.8333, 0.5237], ["Si", 0.1667, 1.0, 0.5237], ["Si", 0.3333, 0.3333, 0.5237], ["Si", 0.5, 0.6667, 0.5237], ["Si", 0.5, 0.1667, 0.5237], ["Si", 0.6667, 0.5, 0.5237], ["Si", 0.8333, 0.8333, 0.5237], ["Si", 0.6667, 1.0, 0.5237], ["Si", 0.8333, 0.3333, 0.5237], ["Si", 0.0, 0.6667, 0.5237], ["Si", 0.0, 0.1667, 0.5237], ["C", 0.1667, 0.6667, 0.5089], ["C", 0.3333, 0.0, 0.5089], ["C", 0.1667, 0.1667, 0.5089], ["C", 0.3333, 0.5, 0.5089], ["C", 0.5, 0.8333, 0.5089], ["C", 0.5, 0.3333, 0.5089], ["C", 0.6667, 0.6667, 0.5089], ["C", 0.8333, 0.0, 0.5089], ["C", 0.6667, 0.1667, 0.5089], ["C", 0.8333, 0.5, 0.5089], ["C", 0.0, 0.8333, 0.5089], ["C", 0.0, 0.3333, 0.5089], ["Si", 0.1667, 0.6667, 0.4647], ["Si", 0.3333, 0.0, 0.4647], ["Si", 0.1667, 0.1667, 0.4647], ["Si", 0.3333, 0.5, 0.4647], ["Si", 0.5, 0.8333, 0.4647], ["Si", 0.5, 0.3333, 0.4647], ["Si", 0.6667, 0.6667, 0.4647], ["Si", 0.8333, 0.0, 0.4647], ["Si", 0.6667, 0.1667, 0.4647], ["Si", 0.8333, 0.5, 0.4647], ["Si", 0.0, 0.8333, 0.4647], ["Si", 0.0, 0.3333, 0.4647], ["C", 1.0, 0.5, 0.4501], ["C", 0.1667, 0.8333, 0.4501], ["C", 0.0, 0.0, 0.4501], ["C", 0.1667, 0.3333, 0.4501], ["C", 0.3333, 0.6667, 0.4501], ["C", 0.3333, 0.1667, 0.4501], ["C", 0.5, 0.5, 0.4501], ["C", 0.6667, 0.8333, 0.4501], ["C", 0.5, 1.0, 0.4501], ["C", 0.6667, 0.3333, 0.4501], ["C", 0.8333, 0.6667, 0.4501], ["C", 0.8333, 0.1667, 0.4501], ["Si", 1.0, 0.5, 0.4058], ["Si", 0.1667, 0.8333, 0.4058], ["Si", 0.0, 0.0, 0.4058], ["Si", 0.1667, 0.3333, 0.4058], ["Si", 0.3333, 0.6667, 0.4058], ["Si", 0.3333, 0.1667, 0.4058], ["Si", 0.5, 0.5, 0.4058], ["Si", 0.6667, 0.8333, 0.4058], ["Si", 0.5, 1.0, 0.4058], ["Si", 0.6667, 0.3333, 0.4058], ["Si", 0.8333, 0.6667, 0.4058], ["Si", 0.8333, 0.1667, 0.4058], ["C", 0.1667, 0.6667, 0.391], ["C", 0.3333, 0.0, 0.391], ["C", 0.1667, 0.1667, 0.391], ["C", 0.3333, 0.5, 0.391], ["C", 0.5, 0.8333, 0.391], ["C", 0.5, 0.3333, 0.391], ["C", 0.6667, 0.6667, 0.391], ["C", 0.8333, 0.0, 0.391], ["C", 0.6667, 0.1667, 0.391], ["C", 0.8333, 0.5, 0.391], ["C", 0.0, 0.8333, 0.391], ["C", 0.0, 0.3333, 0.391], ["H", 0.1667, 0.6667, 0.366], ["H", 0.3333, 0.0, 0.366], ["H", 0.1667, 0.1667, 0.366], ["H", 0.3333, 0.5, 0.366], ["H", 0.5, 0.8333, 0.366], ["H", 0.5, 0.3333, 0.366], ["H", 0.6667, 0.6667, 0.366], ["H", 0.8333, 0.0, 0.366], ["H", 0.6667, 0.1667, 0.366], ["H", 0.8333, 0.5, 0.366], ["H", 0.0, 0.8333, 0.366], ["H", 0.0, 0.3333, 0.366], ["Si", 0.0002, 0.497, 0.9993], ["Si", 0.1642, 0.8341, 0.9983], ["Si", 0.9973, 0.9966, 0.9992], ["Si", 0.1689, 0.3352, 0.0003], ["Si", 0.3358, 0.6676, 0.001], ["Si", 0.3368, 0.1678, 0.9995], ["Si", 0.5039, 0.4992, 0.9997], ["Si", 0.6685, 0.8336, 0.0014], ["Si", 0.5015, 0.9983, 0.0004], ["Si", 0.6663, 0.3327, 0.0], ["Si", 0.8339, 0.6674, 0.9997], ["Si", 0.8368, 0.168, 0.0011], ["C", 0.1665, 0.6667, 0.0134], ["C", 0.334, 0.9995, 0.0137], ["C", 0.1667, 0.1653, 0.013], ["C", 0.3365, 0.5001, 0.0143], ["C", 0.5019, 0.8332, 0.0158], ["C", 0.5011, 0.3333, 0.0153], ["C", 0.6675, 0.6665, 0.0149], ["C", 0.8346, 0.0007, 0.015], ["C", 0.6688, 0.1671, 0.0141], ["C", 0.8345, 0.4997, 0.0136], ["C", 0.9997, 0.8334, 0.0148], ["C", 0.002, 0.3334, 0.0154], ["Si", 0.1663, 0.6667, 0.0583], ["Si", 0.3332, 0.9997, 0.0584], ["Si", 0.1664, 0.166, 0.0583], ["Si", 0.3341, 0.4999, 0.0588], ["Si", 0.5003, 0.8332, 0.0594], ["Si", 0.5002, 0.3334, 0.059], ["Si", 0.6665, 0.6663, 0.059], ["Si", 0.8337, 0.0, 0.0592], ["Si", 0.667, 0.1668, 0.0588], ["Si", 0.8336, 0.5, 0.0584], ["Si", 0.9999, 0.8334, 0.0587], ["Si", 0.0003, 0.3334, 0.0592], ["C", 0.1667, 0.5, 0.0736], ["C", 0.3333, 0.8333, 0.0736], ["C", 0.1667, 1.0, 0.0736], ["C", 0.3333, 0.3333, 0.0736], ["C", 0.5, 0.6667, 0.0736], ["C", 0.5, 0.1667, 0.0736], ["C", 0.6667, 0.5, 0.0736], ["C", 0.8333, 0.8333, 0.0736], ["C", 0.6667, 1.0, 0.0736], ["C", 0.8333, 0.3333, 0.0736], ["C", 0.0, 0.6667, 0.0736], ["C", 0.0, 0.1667, 0.0736], ["Si", 0.1667, 0.5, 0.1179], ["Si", 0.3333, 0.8333, 0.1179], ["Si", 0.1667, 1.0, 0.1179], ["Si", 0.3333, 0.3333, 0.1179], ["Si", 0.5, 0.6667, 0.1179], ["Si", 0.5, 0.1667, 0.1179], ["Si", 0.6667, 0.5, 0.1179], ["Si", 0.8333, 0.8333, 0.1179], ["Si", 0.6667, 1.0, 0.1179], ["Si", 0.8333, 0.3333, 0.1179], ["Si", 0.0, 0.6667, 0.1179], ["Si", 0.0, 0.1667, 0.1179], ["C", 0.1667, 0.6667, 0.1327], ["C", 0.3333, 0.0, 0.1327], ["C", 0.1667, 0.1667, 0.1327], ["C", 0.3333, 0.5, 0.1327], ["C", 0.5, 0.8333, 0.1327], ["C", 0.5, 0.3333, 0.1327], ["C", 0.6667, 0.6667, 0.1327], ["C", 0.8333, 0.0, 0.1327], ["C", 0.6667, 0.1667, 0.1327], ["C", 0.8333, 0.5, 0.1327], ["C", 0.0, 0.8333, 0.1327], ["C", 0.0, 0.3333, 0.1327], ["Si", 0.1667, 0.6667, 0.1769], ["Si", 0.3333, 0.0, 0.1769], ["Si", 0.1667, 0.1667, 0.1769], ["Si", 0.3333, 0.5, 0.1769], ["Si", 0.5, 0.8333, 0.1769], ["Si", 0.5, 0.3333, 0.1769], ["Si", 0.6667, 0.6667, 0.1769], ["Si", 0.8333, 0.0, 0.1769], ["Si", 0.6667, 0.1667, 0.1769], ["Si", 0.8333, 0.5, 0.1769], ["Si", 0.0, 0.8333, 0.1769], ["Si", 0.0, 0.3333, 0.1769], ["C", 1.0, 0.5, 0.1915], ["C", 0.1667, 0.8333, 0.1915], ["C", 0.0, 0.0, 0.1915], ["C", 0.1667, 0.3333, 0.1915], ["C", 0.3333, 0.6667, 0.1915], ["C", 0.3333, 0.1667, 0.1915], ["C", 0.5, 0.5, 0.1915], ["C", 0.6667, 0.8333, 0.1915], ["C", 0.5, 1.0, 0.1915], ["C", 0.6667, 0.3333, 0.1915], ["C", 0.8333, 0.6667, 0.1915], ["C", 0.8333, 0.1667, 0.1915], ["Si", 1.0, 0.5, 0.2358], ["Si", 0.1667, 0.8333, 0.2358], ["Si", 0.0, 0.0, 0.2358], ["Si", 0.1667, 0.3333, 0.2358], ["Si", 0.3333, 0.6667, 0.2358], ["Si", 0.3333, 0.1667, 0.2358], ["Si", 0.5, 0.5, 0.2358], ["Si", 0.6667, 0.8333, 0.2358], ["Si", 0.5, 1.0, 0.2358], ["Si", 0.6667, 0.3333, 0.2358], ["Si", 0.8333, 0.6667, 0.2358], ["Si", 0.8333, 0.1667, 0.2358], ["C", 0.1667, 0.6667, 0.2506], ["C", 0.3333, 0.0, 0.2506], ["C", 0.1667, 0.1667, 0.2506], ["C", 0.3333, 0.5, 0.2506], ["C", 0.5, 0.8333, 0.2506], ["C", 0.5, 0.3333, 0.2506], ["C", 0.6667, 0.6667, 0.2506], ["C", 0.8333, 0.0, 0.2506], ["C", 0.6667, 0.1667, 0.2506], ["C", 0.8333, 0.5, 0.2506], ["C", 0.0, 0.8333, 0.2506], ["C", 0.0, 0.3333, 0.2506], ["H", 0.1667, 0.6667, 0.2756], ["H", 0.3333, 0.0, 0.2756], ["H", 0.1667, 0.1667, 0.2756], ["H", 0.3333, 0.5, 0.2756], ["H", 0.5, 0.8333, 0.2756], ["H", 0.5, 0.3333, 0.2756], ["H", 0.6667, 0.6667, 0.2756], ["H", 0.8333, 0.0, 0.2756], ["H", 0.6667, 0.1667, 0.2756], ["H", 0.8333, 0.5, 0.2756], ["H", 0.0, 0.8333, 0.2756], ["H", 0.0, 0.3333, 0.2756], ["Ti", 0.023, 0.0102, 0.7656], ["O", 0.6868, 0.8538, 0.6797], ["Ti", 0.4864, 0.8289, 0.9398], ["O", 0.8148, 0.1869, 0.8469], ["O", 0.1411, 0.9906, 0.7312], ["Ti", 0.0505, 0.3697, 0.9353], ["O", 0.6682, 0.5043, 0.7293], ["O", 0.5227, 0.4977, 0.961], ["O", 0.3054, 0.1927, 0.8499], ["Ti", 0.9961, 0.8354, 0.7045], ["O", 0.6834, 0.3476, 0.6791], ["O", 0.517, 0.3269, 0.7903], ["O", 0.1733, 0.1467, 0.7859], ["O", 0.3016, 0.6577, 0.6793], ["O", 0.7837, 0.3475, 0.7386], ["O", 0.0311, 0.6929, 0.9045], ["Ti", 0.809, 0.4705, 0.7082], ["Ti", 0.4897, 0.9738, 0.7218], ["Ti", 0.5695, 0.8654, 0.8763], ["O", 0.4707, 0.1326, 0.7374], ["O", 0.3779, 0.8233, 0.9055], ["O", 0.3415, 0.0103, 0.8072], ["O", 0.8541, 0.8605, 0.7331], ["Ti", 0.9747, 0.661, 0.7734], ["Ti", 0.857, 0.0509, 0.8318], ["O", 0.9972, 0.1469, 0.7341], ["O", 0.0027, 0.1816, 0.9118], ["O", 0.5552, 0.722, 0.9123], ["Ti", 0.692, 0.2305, 0.8701], ["O", 0.8467, 0.6723, 0.6801], ["O", 0.691, 0.9939, 0.9109], ["Ti", 0.4627, 0.3243, 0.872], ["Ga", 0.7121, 0.7934, 0.7669], ["O", 0.8387, 0.149, 0.6801], ["Ga", 0.2517, 0.6606, 0.813], ["O", 0.1446, 0.8223, 0.6804], ["Ga", 0.0139, 0.8347, 0.934], ["O", 0.1183, 0.9964, 0.905], ["O", 0.6511, 0.6579, 0.8005], ["Ga", 0.6273, 0.2661, 0.7658], ["O", 0.4358, 0.6899, 0.8605], ["Ti", 0.1929, 0.6791, 0.8914], ["O", 0.8046, 0.5081, 0.7896], ["Ti", 0.6663, 0.6619, 0.9321], ["Ti", 0.8075, 1.0, 0.7067], ["O", 0.1216, 0.6454, 0.785], ["O", 0.151, 0.8386, 0.9608], ["O", 0.997, 0.4735, 0.9611], ["Ti", 0.4791, 0.6245, 0.8254], ["O", 0.7116, 0.887, 0.8493], ["O", 0.498, 0.5174, 0.6801], ["Ti", 0.5133, 0.5178, 0.7225], ["O", 0.511, 0.4826, 0.8447], ["O", 0.6719, 0.8379, 0.9623], ["Ga", 0.3187, 0.1513, 0.7209], ["Ti", 0.852, 0.0368, 0.9345], ["O", 0.8309, 0.6769, 0.9616], ["O", 0.6328, 0.1248, 0.7897], ["O", 0.179, 0.6768, 0.8508], ["O", 0.3534, 0.6796, 0.9627], ["O", 0.9898, 0.6634, 0.729], ["O", 0.3205, 0.8122, 0.7302], ["Ti", 0.507, 0.3122, 0.9369], ["O", 0.6614, 0.9821, 0.7323], ["O", 0.6216, 0.3146, 0.8446], ["O", 0.5409, 0.0128, 0.8579], ["O", 0.1579, 0.324, 0.6799], ["O", 0.0173, 0.0902, 0.8518], ["O", 0.1528, 0.5, 0.9059], ["O", 0.5092, 0.9852, 0.9624], ["O", 0.5487, 0.6769, 0.7434], ["O", 0.8098, 0.598, 0.85], ["O", 0.3345, 0.1651, 0.6796], ["O", 0.9907, 0.832, 0.7825], ["O", 0.1686, 0.3484, 0.9619], ["Ti", 0.6742, 0.4994, 0.8176], ["O", 0.4946, 0.9954, 0.6803], ["Ti", 0.1773, 0.651, 0.7091], ["O", 0.9827, 0.9751, 0.6792], ["O", 0.6391, 0.499, 0.9076], ["O", 0.3282, 0.3313, 0.7314], ["Ga", 0.3368, 0.179, 0.8067], ["Ti", 0.4941, 0.9922, 0.814], ["O", 0.8362, 0.7726, 0.9099], ["O", 0.3559, 0.1856, 0.9613], ["O", 0.6522, 0.3268, 0.9616], ["Ti", 0.835, 0.5753, 0.8898], ["O", 0.8546, 0.1703, 0.9618], ["O", 0.842, 0.9732, 0.7889], ["O", 0.4477, 0.8039, 0.8048], ["O", 0.9928, 0.5123, 0.6812], ["O", 0.1544, 0.4917, 0.7307], ["Ti", 0.1477, 0.3222, 0.7214], ["O", 0.3365, 0.3045, 0.9032], ["Ti", 0.1489, 0.1476, 0.8857], ["O", 0.5319, 0.2249, 0.9004], ["O", 0.3052, 0.519, 0.8099], ["O", 0.8262, 0.3967, 0.8909], ["O", 0.9735, 0.9819, 0.9603]]}, "definitions": "The barrier for holes is the channel's valence edge less the insulator's, and that for electrons is the insulator's conduction edge less the channel's. By our own rule, the glass's valence edge passes over one filled level for every 20 anions, which in oxides usually puts it 0.2 to 0.7 eV under the highest, and with nitrogen can put it further. Its conduction edge passes over up to as many empty levels that are spread over fewer than ten atoms.", "run_times": ["r²SCAN and HSE06 on the channel's crystal (8 atoms): 8 s on 16 vCPUs (Intel Xeon).", "melt, quench and vibrations of the glass with PET-MAD, 6 runs (116 atoms): 2,723 to 2,980 s each on 4 vCPUs (AMD EPYC).", "r²SCAN relaxation of the glass in the DFT code, 6 runs (116 atoms): 163 to 1,344 s each on 16 vCPUs (AMD EPYC).", "levels of the glass in the DFT code, once with HSE06 and twice with dielectric-dependent PBE0, 6 runs (116 atoms): 419 to 991 s each on 16 vCPUs (AMD EPYC, Intel Xeon).", "melt and quench of the insulator on the channel with PET-MAD, 10 runs (267 atoms): 665 to 1,457 s each on 16 vCPUs (AMD EPYC, Intel Xeon).", "r²SCAN relaxation of the stack in the DFT code, 10 runs (363 atoms): 190 to 359 s each on 16 vCPUs (AMD EPYC, Intel Xeon)."]}